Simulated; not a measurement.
{"material": "amorphous Si₂₆Ge₅Se₅₆S₁₃", "nominal_atomic_percent": {"Ge": 5.0, "S": 13.0, "Se": 56.0, "Si": 26.0}, "how_its_cells_were_made": "A learned potential (a NEP) cooled 6 melts of about 100 atoms (starting temperature 1200 K) at 0.7 K/ps, under 0.3 GPa, and another, PET-MAD, annealed them. VASP, in r²SCAN+rVV10 without spin, then relaxed each glass's atoms and volume at 0 K. The melts were cooled under a load, which was chosen to bring six trial glasses near their measured densities. So fast a quench leaves more disorder than a real glass has, and the composition may really crystallise or unmix.", "cells": 6, "density": {"method": "The volume that VASP's r²SCAN+rVV10 gave after the learned potential's quench.", "known_error": "It was about 4% under the measured density in 32 chalcogenide glasses and films.", "g_per_cm3": 3.21}, "thermal_conductivity": {"method": "Calculated by the harmonic theory of Allen and Feldman, in r²SCAN+rVV10 without spin, by our plane-wave PAW DFT code. That relaxed each cell's atoms again at its volume, to 0.003 eV/Å, and found its force constants by perturbation theory, at 300 eV and Γ. They were interpolated to 4×4×4 wavevectors, with the long-ranged forces of the Born charges. Those forces are left out in cell 3, where the filled and empty levels at that k-point, which may be a defect's, lie within 0.5 eV, and the levels there are smeared by 0.05 eV. A mode's diffusivity sums its couplings to the others by the heat flux, and we gave that sum's delta function a Gaussian's standard deviation of 0.52 to 0.55 meV, which is four spacings of the lower half of the modes. The modes have Bose–Einstein statistics, and the structure is frozen at every temperature. Anharmonicity, the long free paths of sound waves, any electrons' heat and a film's interfaces are left out.", "known_error": "It usually reads low, and it failed its check on changes. For about 35 chalcogenide glasses and films at room temperature, it gave a median of about 0.75 of the measured value, and 0.6 to 1.15 for eight in ten. Most bulk selenides read about 0.7, as did Ge₂Sb₂Te₅, the best-measured film, while one laboratory's films and two Te-rich glasses mostly read high. It followed the changes among bulk Ge–Ga–Se glasses, but among like tellurides it did worse than assuming none. Other temperatures are unchecked, and many such glasses soften or crystallise below 600 K.", "numerical_tests": "In tests on about ten chalcogenide cells, another k-point moved the value at 300 K by up to 4%, and the recommended 500 eV by about 1% at most. Leaving out the Born charges' forces lowered it by 2 to 6%. VASP's force constants, with our own sum, gave 7% more in one cell. Twice the atoms moved GeSe₂'s by −1 ± 3%.", "at_300_k_w_per_m_k": 0.157, "its_standard_error_over_the_cells": 0.004, "by_cell_at_300_k_w_per_m_k": {"1": 0.146, "2": 0.164, "3": 0.152, "4": 0.153, "5": 0.172, "6": 0.154}, "thermal_diffusivity_at_300_k_mm2_per_s": 0.131, "by_temperature_w_per_m_k": {"100 K": 0.131, "150 K": 0.143, "200 K": 0.15, "250 K": 0.154, "300 K": 0.157, "400 K": 0.16, "500 K": 0.162, "600 K": 0.162}}, "minimum_thermal_conductivity": {"method": "Cahill and Pohl's formula, for comparison, with the speeds of sound from Voigt's averages of VASP's r²SCAN+rVV10 elastic constants. For those a learned potential proposed how the ions follow a strain.", "known_error": "It reads high. For about 35 chalcogenides, the value at 300 K was a median 1.3 times the measured one, and 1.1 to 2.1 for eight in ten. Such cells' Young's moduli average about 14% under the measured ones, so the speeds are probably a little low.", "longitudinal_and_transverse_speeds_km_per_s": [2.36, 1.32], "at_300_k_w_per_m_k": 0.28, "at_high_temperature_w_per_m_k": 0.28}, "thermodynamics": {"method": "Our harmonic sums over the same r²SCAN+rVV10 modes of our DFT code, at constant volume.", "known_error": "They weren't checked against measurements. They leave out anharmonicity, expansion, the glass transition and the configurational entropy.", "heat_capacity_j_per_g_k": {"100 K": 0.233, "150 K": 0.292, "200 K": 0.331, "250 K": 0.356, "300 K": 0.372, "400 K": 0.391, "500 K": 0.401, "600 K": 0.407}, "vibrational_entropy_at_300_k_j_per_k_and_mole_of_atoms": 34.2, "zero_point_energy_mev_per_atom": 40.2}, "vibrations": {"method": "Our sums over the same harmonic r²SCAN+rVV10 modes and Allen–Feldman diffusivities of our DFT code, with the cells pooled. A participation ratio is 1 where all atoms share a mode's energy equally.", "known_error": "They weren't checked against measurements. In four cells of various glasses, VASP's wavenumbers agreed within about 5 cm⁻¹ (root mean square). So small a cell describes the lowest band poorly, and overstates a localised mode's participation ratio.", "columns": ["per cent of the modes", "their mean diffusivity in mm²/s", "per cent of the conductivity at 300 K", "their mean participation ratio at Γ", "per cent of the infrared intensity at Γ, by the Born charges of cells 1, 2, 4, 5 and 6"], "by_wavenumber_per_cm": {"0 to 50": [12.2, 0.343, 36.0, 0.37, 0.1], "50 to 100": [19.3, 0.196, 32.2, 0.37, 0.8], "100 to 150": [15.8, 0.124, 16.3, 0.36, 1.4], "150 to 200": [8.7, 0.062, 4.4, 0.21, 1.3], "200 to 250": [7.1, 0.026, 1.5, 0.13, 1.8], "250 to 300": [8.6, 0.015, 0.9, 0.09, 7.3], "300 to 350": [2.8, 0.009, 0.2, 0.06, 4.0], "350 to 400": [6.5, 0.063, 2.7, 0.09, 30.7], "400 to 450": [6.4, 0.065, 2.6, 0.1, 21.2], "450 to 500": [7.1, 0.063, 2.5, 0.11, 19.1], "500 to 550": [3.7, 0.032, 0.6, 0.07, 9.3], "550 to 600": [1.9, 0.006, 0.0, 0.04, 3.0]}}, "dielectric_response": {"method": "Perturbation theory in r²SCAN+rVV10 by our DFT code, on one shifted k-point, with the ions' part from the harmonic modes at Γ. One soft mode can dominate that part in a cell, so these are medians over cells 1, 2, 4, 5 and 6.", "known_error": "These weren't checked against measurements, and defect levels in a quenched cell's gap can inflate them. In 99 chalcogenide cells the electronic constant was a median 6% above that of a method in VASP, and the static one 9%.", "electronic_dielectric_constant": 4.75, "static_dielectric_constant": 6.18, "mean_born_charges_e": {"Ge": 2.25, "S": -1.38, "Se": -0.95, "Si": 2.31}}, "run_times": ["r²SCAN+rVV10 relaxation, perturbation theory with a field and Allen–Feldman sums in our DFT code, 5 runs (100 atoms): 673 to 988 s each on 16 vCPUs (AMD EPYC).", "r²SCAN+rVV10 relaxation, perturbation theory and Allen–Feldman sums in our DFT code (100 atoms): 699 s on 16 vCPUs (AMD EPYC)."]}